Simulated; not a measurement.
{"formula": "SrAg2ZnAl", "space_group": "Imm2", "property": "optical response and colour of a metal", "method": {"name": "r²SCAN", "program": "dft", "known_error": "In our tests on 21 metals, its reflectance near 633 nm missed the measured one by 4 percentage points in the median, but by 19 to 28 in copper, TiN and AuAl₂, and in an earlier test by 38 in VN."}, "notes": ["The spectrum is that of independent particles, without local fields or spin–orbit coupling. The free electrons' damping isn't calculated, but taken as 0.1 eV. The transitions between bands are smeared by 0.1 eV, and their lifetimes, which would smooth peaks and dips, are left out.", "A reflectance is a flat surface's at normal incidence, and the colour is that of its mirror reflection in daylight. They and ε are means over polarisations. The film is free-standing and has that mean ε, and the sunlight is AM1.5G. The sphere is far smaller than the wavelength, and a value for a range is a mean over photon energy.", "r²SCAN puts the filled d bands of Ag too high, so any transitions from them begin too low, in a true metal by some tenths of an eV.", "The lowest plasmon is taken as the first energy at which ε₁ rises through zero with an ε₂ under 2, or under 5 if that zero is sharp. The strongest peak of energy loss can lie far higher. Over 8 eV ε₁ often grazes zero, so the plasmon can be many eV wide, and another zero could have counted. Its energy hasn't been tested against measurement."], "structure": {"cell": {"a": 4.465, "b": 4.372, "c": 11.231}, "sites": [["Sr", "2a", 0, 0, 0], ["Ag", "2a", 0, 0, 0.3864], ["Ag", "2b", 0, 0.5, 0.7424], ["Zn", "2a", 0, 0, 0.62], ["Al", "2b", 0, 0.5, 0.2471]], "relaxed_in": "r²SCAN", "starting_structure": "a calculated one from the Alexandria database"}, "values": {"unscreened_plasma_energy_of_free_electrons_eV": 5.7, "least_unscreened_plasma_energy_over_polarisations_eV": 4.56, "polarisation_of_plasmon_and_onset": "along b", "lowest_plasmon_eV": 9.65, "interband_onset_eV": null, "reflectance_percent": {"450 nm": 70, "550 nm": 77, "633 nm": 74, "650 nm": 74}, "permittivity_at_633_nm": {"ε1": -16, "ε2": 16}, "interband_ε2": {"0.5 eV": 33, "0.75 eV": 38, "1 eV": 33, "1.25 eV": 28, "1.5 eV": 28, "2 eV": 15, "3 eV": 4.3, "5 eV": 4.3}, "plasmonic_quality_−ε1/ε2_at_633_nm": 1.0, "colour_CIELAB": {"L*": 90, "a*": -2, "b*": 4, "C*": 5}, "sunlight_absorbed_by_an_opaque_piece_percent": 27, "daylight_through_a_10_nm_film_percent": 31, "width_of_hyperbolic_range_eV": 0.0, "absorption_of_a_small_sphere_in_water_um2_per_um3": {"400 to 700 nm": 25, "700 to 1350 nm": 4.0}, "mean_interband_ε2_from_800_to_2500_nm": 32}, "ground_state": {"method": "r²SCAN", "program": "dft", "energy_above_hull_meV_per_atom": 72, "magnetic_order": "none"}, "notes_on_the_results": {"notes": ["The free electrons' plasma energy is 5.70 eV (5.8 along a, 6.5 along b and 4.6 along c). The plasmon is given for light polarised along b, where the crystal conducts best. With the transitions between bands, the lowest plasmon lies at 9.65 eV, where that polarisation's ε₁ rises through zero and ε₂, with the free electrons' part, is 1.2.", "Up to 8 eV, the mean ε₂ of the transitions between bands has a local peak of 4.9 at 4.4 eV. For light polarised along b, the ε₂ of the transitions between bands is already over 1 at 0.3 eV, the lowest energy that is looked at, so no onset is given. A clear window, in which it stays under 1 just above the plasmon, is looked for only where the plasmon lies under 5 eV.", "At 633 nm, by axis, ε is −14 + 22i along a, −18 + 11i along b and −17 + 16i along c. Depending on the polarisation, it reflects 69% along a, 80% along b and 75% along c, a contrast of 10 points by the unrounded values.", "Between 0.5 and 5 eV, a small sphere of it in water absorbs with its most prominent peak at 3.43 eV, where its cross-section for each volume is 92 μm² per μm³ and ε is −3.7 + 2.8i for the polarisation that absorbs most. The sphere's plasmon needs ε₁ near −3.5 and a small ε₂.", "From 3.45 eV to 3.70 eV, ε₁ is negative for one polarisation and positive for another, and that is the widest of several such stretches. But to count as hyperbolic it has to be larger in size than ε₂ in both, and no such range is 0.05 eV wide. Within that stretch it comes nearest at 3.60 eV, where ε is −2.7 + 4.4i along a, −2.8 + 2.9i along b and 1.0 + 5.6i along c."]}, "run_times": {"this_property": ["r²SCAN single point with independent-particle optics (5 atoms, 576 k-points, 70 bands, k·p interpolation between the k-points): 82 s on 4 vCPUs (Intel Xeon)."]}}